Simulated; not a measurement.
{"formula": "ScMn2", "space_group": "Fd-3m", "property": "magnetic ground state among collinear orders", "method": {"name": "r²SCAN", "program": "dft", "known_error": "On metals of V to Ni other than oxides and halides in our tests, it told rightly whether a magnet has a net moment or is an antiferromagnet in 82 of 96, made strong magnets' net moments 14% too large on average, and gave moments to 13 of 22 that have no magnetic order. Its competing phases and elements may have used any of our builds. Put on one zero, their energies agreed within 0.13 meV per atom in nine of ten, but about one magnetic run in fifty ended in another state."}, "notes": ["The moments are spins alone, and a site's is that within a sphere whose radius is about 0.4 of its atom's shortest bond.", "Plain r²SCAN's moments in the antiferromagnetic metals that we tested were about right where the measured ones are large, but 1 to 2 μB too high where those are about 2 μB or less. Plain r²SCAN also gives moments, small or large, to many metals that have no magnetic order.", "r²SCAN's large moments on Mn made several metals' volumes over 5% too large in our tests."], "caution": "Some of these results are doubtful; see the notes after them.", "structure": {"origin_choice": 2, "cell": {"a": 7.466}, "sites": [["Sc", "8a", 0.125, 0.125, 0.125], ["Mn", "16d", 0.5, 0.5, 0.5]], "relaxed_in": "r²SCAN", "starting_structure": "a calculated one from the Open Quantum Materials Database"}, "values": {"magnetic_order": "antiferromagnetic", "kind_of_order_is_decided_in_this_method": true, "net_moment_μB_per_formula_unit": 0.0, "site_moments_μB": {"Mn": [3.57, -3.57]}, "list_of_orders": [{"order": "the ground state's order (spins opposed in 2/3 of the Mn–Mn pairs at 2.64 Å and 1/3 at 4.57 Å)", "energy_meV_per_magnetic_atom": -220}, {"order": "spins opposed in 2/3 of the Mn–Mn pairs at 2.64 Å and 2/3 at 4.57 Å", "energy_meV_per_magnetic_atom": -197}, {"order": "spins opposed in 1/3 of the Mn–Mn pairs at 2.64 Å and 2/3 at 4.57 Å", "energy_meV_per_magnetic_atom": -86}, {"order": "spins opposed in 1/4 of the Mn–Mn pairs at 2.64 Å and half at 4.57 Å", "energy_meV_per_magnetic_atom": -38}, {"order": "parallel spins on Mn with Sc opposed", "energy_meV_per_magnetic_atom": 0}]}, "ground_state": {"method": "r²SCAN", "program": "dft", "energy_above_hull_meV_per_atom": 0}, "notes_on_the_results": {"notes": ["By their coarse meshes of k-points, the list's energies can be several meV off.", "Spins are opposed in 2/3 of the Mn–Mn pairs at 2.64 Å.", "This is the lowest state found from 23 collinear starts. The list's distances and energies, per Mn, are from rougher runs with fewer k-points, on one structure close to the final one. With the two compared states relaxed and with the full k-points, this state lies 236 meV per Mn below the state whose large Mn spins are parallel.", "In its magnetic order, a distortion shifts atoms by up to 0.08 Å, which is averaged out in the structure that is given."]}}